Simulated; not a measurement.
{"formula": "BaMgBiH", "space_group": "P3m1", "property": "electric field gradients and quadrupole couplings", "method": {"name": "r²SCAN+rVV10", "program": "dft", "known_error": "In our tests on 74 crystals, 83 quadrupole couplings of various elements lay typically 10% from the measured ones, and within 25% four times in five, though small ones can be far off."}, "notes": ["The gradients are for atoms at rest. Vzz is the tensor's principal value of largest size. A coupling is the size of eQVzz/h, for the isotope's tabulated quadrupole moment Q (Stone, IAEA, INDC(NDS)-0833, 2021, and for Bi arXiv:2503.19488). The gradients are calculated with harder PAW data than usual, which can change the gradients at elements other than Bi by about a tenth.", "Spin–orbit coupling is left out, which can move the gradients at and beside Bi. In our tests it moved some heavy elements' by next to nothing, and Bi's in Bi₂Se₃ by over half.", "Our tests had no ²H.", "The remaining notes are on the crystal's structure and ground state.", "Without spin–orbit coupling, the gap in r²SCAN+rVV10 of a compound of Pb, Bi or Po can be far wider than the real one, as it is in PbTe and Bi₂Te₃.", "With spin–orbit coupling a gap in r²SCAN+rVV10 is usually too narrow, so it needn't be nearer the real one than the gap without."], "values": {"sites": {"Ba": {"Vzz_1e21_V_per_m2": 4.85, "asymmetry": 0.0, "isotope": "137Ba", "quadrupole_coupling_size_MHz": 27.7, "highest_NQR_line_MHz": 13.8}, "Mg": {"Vzz_1e21_V_per_m2": -0.18, "asymmetry": 0.0, "isotope": "25Mg", "quadrupole_coupling_size_MHz": 0.868, "highest_NQR_line_MHz": 0.26}, "Bi": {"Vzz_1e21_V_per_m2": -11.2, "asymmetry": 0.0, "Vzz_axis": "along c", "isotope": "209Bi", "quadrupole_coupling_size_MHz": 115, "highest_NQR_line_MHz": 19.1}, "H": {"Vzz_1e21_V_per_m2": 0.26, "asymmetry": 0.0, "isotope": "2H", "quadrupole_coupling_size_MHz": 0.018, "highest_NQR_line_MHz": 0.013}}}, "structure": {"cell": {"a": 4.815, "c": 5.253}, "sites": [["Ba", "1a", 0, 0, 0], ["Mg", "1b", "1/3", "2/3", 0.4356], ["Bi", "1c", "2/3", "1/3", 0.5464], ["H", "1b", "1/3", "2/3", 0.0745]], "relaxed_in": "r²SCAN+rVV10", "starting_structure": "a calculated one from the Alexandria database"}, "ground_state": {"method": "r²SCAN+rVV10", "program": "dft", "energy_above_hull_meV_per_atom": 0, "magnetic_order": "none"}, "notes_on_the_results": {"notes": ["By Löwdin's projections, Bi's p orbital along the axis of Vzz holds 1.46 electrons, and the two across it 1.48 each on average. These counts move charge from anions to cations, so they compare only between sites with like neighbours, and to about 0.03 electron. In our tests an imbalance of under 0.2 electron followed the gradient poorly."]}, "run_times": {"this_property": ["r²SCAN+rVV10 single point with electric field gradients (4 atoms, 448 k-points, 800 eV cutoff): 16 s on 4 vCPUs (AMD EPYC).", "r²SCAN+rVV10 single point (4 atoms, 448 k-points): 10 s on 4 vCPUs (Intel Xeon).", "Together these used 1.7 vCPU-minutes."]}}